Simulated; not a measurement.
{"formula": "Hf4Zn3Ga", "space_group": "Pmm2", "property": "Bader charges", "method": {"name": "r²SCAN, with Bader's analysis of the density", "program": "our DFT code", "known_error": "In our tests on over 100 crystals, our DFT code's and VASP's mean charges of an element differed by 0.01 e in the median, and by about 0.3 e at most, in perchlorates, where our DFT code's match a calculation with all the electrons."}, "notes": ["Sites are numbered by element in the order of the structure's list, and are given only where an element's atoms differ by 0.05 e or more.", "A Bader charge is not an oxidation state: in a salt it's usually smaller, and in an alloy it also counts how the atoms share the space.", "Our own script averages the atoms' charges, and gives any maximum of the density on a bond between two like atoms of a non-metal or metalloid to those atoms.", "Electrons between the atoms, as in an electride, count as an atom's unless the density has a maximum there.", "The values leave out spin–orbit coupling."], "values": {"mean_charges_e": {"Hf": 1.08, "Zn": -1.05, "Ga": -1.18}, "charges_of_unlike_sites_e": {"Zn1": -1.08, "Zn2": -1.09, "Zn3": -1.0}, "mean_basin_volumes_Å3": {"Hf": 17.2, "Zn": 18.7, "Ga": 20.3}}, "structure": {"cell": {"a": 3.326, "b": 4.076, "c": 10.715}, "sites": [["Hf", "1a", 0, 0, 0], ["Hf", "1b", 0, 0.5, 0.3296], ["Hf", "1c", 0.5, 0, 0.5019], ["Hf", "1d", 0.5, 0.5, 0.8278], ["Zn", "1a", 0, 0, 0.7332], ["Zn", "1b", 0, 0.5, 0.5966], ["Zn", "1c", 0.5, 0, 0.2352], ["Ga", "1d", 0.5, 0.5, 0.0964]], "relaxed_in": "r²SCAN", "starting_structure": "a calculated one from the Alexandria database"}, "ground_state": {"method": "r²SCAN", "program": "our DFT code", "energy_above_hull_meV_per_atom": 36, "magnetic_order": "none"}, "run_times": {"this_property": ["Our DFT code, r²SCAN single point with Bader charges (8 atoms, 594 k-points): 98 s on 4 vCPUs (AMD EPYC)."]}}